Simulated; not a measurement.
{"formula": "Cs5NiAs2", "space_group": "Cmcm", "property": "band gap", "method": {"name": "HSE06, without phonons or spin–orbit coupling", "program": "dft", "known_error": "In our tests on 44 magnetic insulators of 3d metals, HSE06 missed the measured gap, mostly an edge of absorption, by 0.7 eV on average, and was usually too wide."}, "notes": ["HSE06 can open a false gap in a magnetic chalcogenide, pnictide or intermetallic compound of V, Cr, Fe, Co or Ni that is really a metal, or make a real gap far too wide: in one of our tests three times the measured one.", "Coordinates of k are in the reciprocal axes of the conventional cell.", "The remaining notes are on the crystal's structure and ground state.", "r²SCAN+rVV10 can give a metal moments that are too large, or that the real one lacks, and can choose the wrong order."], "caution": "The crystal's structure or ground state is in some doubt; see the notes after the results.", "values": {"band_gap_eV": 0.6, "gap_type": "indirect", "valence_top_at": "zone-boundary point k = (0.5, 0.5, 0)", "conduction_bottom_at": "Γ", "least_direct_gap_eV": 0.93, "least_direct_gap_at": "Γ", "sizes_of_the_largest_moments_within_atomic_spheres_μB": {"Ni": 0.93}}, "structure": {"cell": {"a": 6.166, "b": 10.703, "c": 19.567}, "sites": [["Cs", "4c", 0, 0.1571, 0.25], ["Cs", "8f", 0, 0.1672, 0.0507], ["Cs", "8f", 0, 0.4954, 0.1509], ["Ni", "4c", 0, 0.8239, 0.25], ["As", "8f", 0, 0.1716, 0.633]], "relaxed_in": "r²SCAN+rVV10", "starting_structure": "a calculated one, made by putting other elements into a structure from the Materials Project or the Crystallography Open Database and relaxing it with the learned potential PET-OMat"}, "ground_state": {"method": "r²SCAN+rVV10", "program": "dft", "energy_above_hull_meV_per_atom": 43, "band_gap_eV": 0.0, "magnetic_order": "antiferromagnetic", "kind_of_order_is_decided_in_this_method": false}, "notes_on_the_results": {"notes": ["The structure was relaxed as a metal's, since r²SCAN+rVV10 leaves it no gap.", "The remaining notes are on the crystal's structure and ground state.", "The crystal's relaxation began in space group P6_3/mmc with 16 atoms in the primitive cell, and didn't keep that symmetry.", "The magnetic order is undecided, since the lowest states are too close to rank with confidence.", "Against the structure on which the magnetic orders were first compared, the lowest one's relaxation shifts atoms by up to 0.10 Å.", "The ground state's bands, in r²SCAN+rVV10, touch or overlap only slightly, and that functional can close a real gap."]}, "run_times": {"this_property": ["HSE06 single point with band energies, 2 runs (16 atoms, 16 k-points, spin-polarised): 92 s (bands at 5 k-points) and 1.7 min (bands at 4 k-points) on 32 vCPUs (Intel Xeon).", "HSE06 single point (16 atoms, 16 k-points, spin-polarised): 47 s on 32 vCPUs (Intel Xeon).", "Together these used 2.2 vCPU-hours."]}}